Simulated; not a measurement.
{"formula": "CdI2", "space_group": "P-3m1", "property": "lattice thermal conductivity", "of": {"temperature_K": 300}, "method": {"name": "the phonons' Boltzmann equation with three-phonon, four-phonon and isotope scattering, and wave-like tunnelling between branches, on forces from r²SCAN+rVV10", "program": "The DFT code, phono3py 4.13 and FourPhonon 1.3, with our own scripts for the force constants", "known_error": "In our test of r²SCAN+rVV10 near 300 K on 14 crystals of layers or chains, and none of molecules, it was typically a factor of 1.4 from the measured value, and mostly too high."}, "notes": ["The conductivity is a mean over directions, for the perfect lattice as it is at 0 K, whether or not that survives to this temperature.", "The force constants were fitted to the forces in 90 randomly displaced supercells, with Born charges found by perturbation theory with r²SCAN.", "Across weak bonds the value is the least sure: in three layered crystals, other random supercells moved it by 11 to 24%, and the ratio of the best direction to the worst by up to 37%.", "The strongest bonds set the cubic forces' share, which says little of a loosely held atom.", "The carriers' medians are weighted by the heat that each mode carries, and that of the free path needn't be the product of the other two. These medians follow whichever modes still carry the heat, so more scattering can raise them.", "The carriers' speed along a direction is only its part that way, and the figures that name no direction are of the mean.", "Branches are counted from the lowest at each wavevector.", "The phonons' mesh has 675 wavevectors, and a listed mode's share of the heat is that of all its equivalent wavevectors together. The modes nearest Γ also stand for the longer waves that the mesh misses, so their shares, and those of the lowest frequencies, depend on the mesh.", "Tunnelling between branches is in the conductivity, and is left out of the shares of the heat and of the medians.", "An element's sites are numbered in the order in which the structure lists them.", "Wavevectors q are in the reciprocal axes of the conventional cell.", "The values leave out spin–orbit coupling.", "The remaining notes are on the crystal's structure and ground state.", "The gap of a halide in r²SCAN+rVV10 is typically 25 to 35% too narrow, by our tests.", "With spin–orbit coupling a gap in r²SCAN+rVV10 is usually too narrow, so it needn't be nearer the real one than the gap without."], "caution": "Some of these results are doubtful; see the notes after them.", "values": {"conductivity_W_per_m_K": 0.96, "conductivity_by_axis_W_per_m_K": {"a": 1.2, "b": 1.2, "c": 0.4}, "isotopically_pure_conductivity_W_per_m_K": 0.96, "conductivity_in_100_nm_grains_W_per_m_K": 0.81, "conductivity_by_axis_within_one_100_nm_grain_W_per_m_K": {"a": 1.1, "b": 1.1, "c": 0.28}, "frequency_below_which_heat_is_carried_in_100_nm_grains_cm-1": {"50%": 33, "90%": 67}, "percent_of_heat_by_the_lowest_three_branches_in_100_nm_grains": 22, "lattice_thermal_diffusivity_mm2_per_s": 0.84, "isochoric_heat_capacity_MJ_per_m3_K": 1.14, "heat_carriers": {"median_free_path_nm": 11, "median_speed_km_per_s": 1.4, "median_lifetime_ps": 7.0, "percent_of_heat_capacity_that_carries_half_the_heat": 2.7}, "heat_carriers_along_the_best_direction": {"median_speed_km_per_s": 1.2, "median_lifetime_ps": 5.9, "percent_of_heat_capacity_that_carries_half_the_heat": 2.0}, "heat_carriers_along_the_worst_direction": {"median_speed_km_per_s": 0.99, "median_lifetime_ps": 42, "percent_of_heat_capacity_that_carries_half_the_heat": 0.11}, "frequency_below_which_heat_is_carried_cm-1": {"50%": 30, "90%": 63}, "percent_of_heat_by_frequency_cm-1": {"0 to 10": 12, "10 to 20": 22, "20 to 30": 18, "30 to 40": 16, "40 to 50": 13, "50 to 60": 8, "60 to 70": 4, "70 to 80": 3, "over 80": 5}, "percent_of_heat_by_branch": {"1": 10, "2": 9, "3": 7, "4": 5, "5": 10, "6": 10, "7 to 36": 48}, "modes_that_carry_the_most_heat": [{"branch": 5, "at": "q = (1/15, 0, 0)", "equivalent_wavevectors": 6, "frequency_cm-1": 17, "speed_km_per_s": 2.5, "lifetime_ps": 26, "percent_of_heat": 3.3}, {"branch": 6, "at": "q = (1/15, 0, 1/3)", "equivalent_wavevectors": 6, "frequency_cm-1": 18, "speed_km_per_s": 2.6, "lifetime_ps": 22, "percent_of_heat": 2.4}, {"branch": 6, "at": "q = (0, 1/15, 1/3)", "equivalent_wavevectors": 6, "frequency_cm-1": 18, "speed_km_per_s": 2.6, "lifetime_ps": 22, "percent_of_heat": 2.4}, {"branch": 3, "at": "q = (0, 0, 1/3)", "equivalent_wavevectors": 2, "frequency_cm-1": 8, "speed_km_per_s": 1.9, "lifetime_ps": 160, "percent_of_heat": 2.4}, {"branch": 2, "at": "q = (1/15, 0, 0)", "equivalent_wavevectors": 6, "frequency_cm-1": 9, "speed_km_per_s": 1.5, "lifetime_ps": 38, "percent_of_heat": 1.6}, {"branch": 1, "at": "q = (0, 1/15, 1/3)", "equivalent_wavevectors": 6, "frequency_cm-1": 9, "speed_km_per_s": 1.3, "lifetime_ps": 52, "percent_of_heat": 1.4}, {"branch": 1, "at": "q = (1/15, 0, 1/3)", "equivalent_wavevectors": 6, "frequency_cm-1": 9, "speed_km_per_s": 1.3, "lifetime_ps": 50, "percent_of_heat": 1.4}, {"branch": 1, "at": "q = (1/15, 0, 0)", "equivalent_wavevectors": 6, "frequency_cm-1": 6, "speed_km_per_s": 1.1, "lifetime_ps": 50, "percent_of_heat": 1.3}], "heat_capacity_weighted_anharmonic_linewidth_percent_of_frequency": 6.4, "cubic_forces_at_classical_thermal_displacements_percent_of_harmonic": 26, "four_phonon_percent_of_heat_carrying_phonons_scattering": 10, "tunnelling_percent_of_conductivity": 11}, "structure": {"cell": {"a": 4.246, "c": 27.575}, "sites": [["Cd", "1a", 0, 0, 0], ["Cd", "1b", 0, 0, 0.5], ["Cd", "2d", "1/3", "2/3", 0.25], ["I", "2c", 0, 0, 0.1876], ["I", "2d", "1/3", "2/3", 0.4376], ["I", "2d", "1/3", "2/3", 0.6877], ["I", "2d", "1/3", "2/3", 0.9376]], "relaxed_in": "r²SCAN+rVV10", "starting_structure": "a calculated one from the Materials Project"}, "ground_state": {"method": "r²SCAN+rVV10", "program": "dft", "energy_above_hull_meV_per_atom": 0, "magnetic_order": "none"}, "notes_on_the_results": {"notes": ["The conductivity would be 11% higher without four-phonon scattering, and 2% lower in the relaxation-time approximation.", "Our own correction for the longest sound waves, which phono3py's mesh samples poorly, gives 7% of the conductivity.", "The grains' walls are taken to scatter every phonon. The conductivity in grains includes 0.10 W/(m K) of tunnelling, which was calculated again with the walls' scattering added to the modes' widths. The values by axis within one grain include tunnelling.", "Tunnelling isn't calculated again for the mean values without four-phonon scattering and with one isotope of each element, but is held at 0.10 W/(m K).", "By the fitted force constants, the lowest optical mode at Γ is 11 cm⁻¹, moving the atoms mostly perpendicular to c, with 68% of its kinetic energy on I (18% on I4 and 18% on I3) and 32% on Cd (16% on Cd3); and the lowest mode of the waves that double the cell, at A, is 6 cm⁻¹, moving the atoms mostly perpendicular to c, with 69% of its kinetic energy on I (17% on I3 and 17% on I4) and 31% on Cd (16% on Cd3). Under 40 cm⁻¹ the fit can be off by tens of cm⁻¹, and can hide a weak instability. A mode can be low because its atoms are heavy, so these shares needn't show which atom is held most loosely.", "At 300 K its phonons are strongly damped. Heat then also shifts their frequencies, which is left out, and can change the value by a third or more.", "In its harmonic spectrum, by frozen waves, a mode at Γ or on the zone's boundary is too soft, beside the calculation's noise, to be sure of its frequency or that it's real."]}, "run_times": {"this_property": ["Drawing of randomly displaced supercells: 1 s on 4 vCPUs (AMD EPYC).", "r²SCAN+rVV10 single point, 94 runs: from 7 s (36 atoms, 6 k-points) to 43 s (60 atoms, 3 k-points) on 16 vCPUs, summing to 35 min.", "r²SCAN DFPT permittivity and Born charges with their ground state (12 atoms, 49 k-points, further k-points of its own for the field's response): 85 s on 16 vCPUs (Intel Xeon).", "phono3py and FourPhonon, phonon Boltzmann transport with three-phonon scattering and randomly sampled four-phonon processes, after a fit of force constants to given forces (12 atoms, 675 three-phonon q-points): 4.8 min on 16 vCPUs (AMD EPYC).", "Together these used 11 vCPU-hours."]}}